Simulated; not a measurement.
{"formula": "SmFe3(BO3)4", "space_group": "R32", "property": "band gap and magnetic moments under pressure", "method": {"name": "r²SCAN+U (U = 2.5 eV on Fe), from cells of slightly less and more volume with the shape and atoms relaxed, at 0 K", "program": "our DFT code", "known_error": "In our tests of r²SCAN on nine mostly stiff crystals without moments, the gap's dE/d ln V was on average 1.0 eV from the measured one and its dE/dP 7 meV per GPa, though a soft crystal's error per GPa can be many times that, and those tests say nothing of a magnet's slopes; none of those tests used our PAW files with 4f in the core."}, "notes": ["With 4f held in the core, the band edges are those of the other electrons, and the real crystal may have a 4f level between them.", "The remaining notes are on the crystal's structure and ground state.", "Sm is calculated as trivalent, with its 4f electrons held in the core, so their moment and levels are left out. Its PAW file is pslibrary's, regenerated with an added f projector that was set by agreement with VASP.", "Sm's empty 4f level may really lie below the conduction band, and narrow the gap.", "In our tests on oxides, the gap in r²SCAN with a U missed measured ones by 0.5 eV on average, and was about as often too wide as too narrow.", "r²SCAN+U can choose the wrong magnetic order, or give one to a crystal that really has none."], "caution": "The crystal's structure or ground state is in some doubt; see the notes after the results.", "structure": {"cell": {"a": 9.59, "c": 7.614}, "sites": [["Sm", "3a", 0, 0, 0], ["Fe", "9d", 0.4509, 0, 0], ["B", "3b", 0, 0, 0.5], ["B", "9e", 0.5517, 0, 0.5], ["O", "9e", 0.1437, 0, 0.5], ["O", "9e", 0.4083, 0, 0.5], ["O", "18f", 0.0241, 0.8119, 0.1835]], "relaxed_in": "r²SCAN+U (U = 2.5 eV on Fe)", "starting_structure": "a measured one from the Crystallography Open Database"}, "values": {"gap_slope_with_pressure_meV_per_GPa": 16.3, "gap_slope_with_log_volume_eV": -2.81, "least_direct_gap_slope_with_log_volume_eV": -2.87, "log_moment_slope_with_log_volume": 0.04, "hydrostatic_bulk_modulus_GPa": 172}, "ground_state": {"method": "r²SCAN+U", "program": "our DFT code", "energy_above_hull_meV_per_atom": 16, "band_gap_eV": 2.67, "magnetic_order_without_4f_moments": "antiferromagnetic"}, "notes_on_the_results": {"notes": ["With 2% less and more volume (steps of 0.02 in ln V), and the shape and atoms relaxed, in the same magnetic order, the pressure changes by +3.58 and −3.30 GPa, which is a bulk modulus of 172 GPa. Each 1% of volume changes a by 0.20% and c by 0.59%.", "The r²SCAN+U gap changes by +53 meV when squeezed and by −59 meV when stretched, so dE/d ln V is −2.81 eV and dE/dP is 16.3 meV per GPa.", "The least direct gap changes by +55 meV when squeezed and by −60 meV when stretched, so its dE/d ln V is −2.87 eV and its dE/dP is 16.7 meV per GPa.", "The integral of the spin density's size, which is 0.71 μB per atom, changes by −0.08% when squeezed and by +0.07% when stretched, so d ln m/d ln V is 0.04.", "The remaining notes are on the crystal's structure and ground state.", "Learned potentials relaxed some other structures of this formula and put them higher, and DFT didn't calculate them, so one may still be lower."]}, "run_times": {"this_property": ["Our DFT code, r²SCAN+U relaxation in a fixed cell, 5 runs (40 atoms, 108 k-points, spin-polarised): from 33 s (2 steps) to 68 s (6 steps) on 16 vCPUs (AMD EPYC), summing to 4.0 min.", "Our DFT code, r²SCAN+U single point with band energies, 3 runs (40 atoms, 108 k-points, bands at 25 k-points, spin-polarised): 34 to 37 s each on 16 vCPUs (AMD EPYC), summing to 1.8 min.", "Together these used 93 vCPU-minutes."]}}